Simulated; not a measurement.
{"formula": "LiSbO3", "space_group": "Pnna", "property": "large polarons", "method": {"name": "r²SCAN, by Fröhlich's model and Feynman's solution of it, from the band masses, the Born charges and the vibrations at Γ", "program": "dft", "known_error": "In our tests on six simple semiconductors and halides, the electrons' coupling lay within 20% of the value that follows from measurements in five (listed by Devreese, arXiv:cond-mat/0004497) and was half of it in CuCl (whose measured phonon we took from memory), and holes, edges of d or f bands and compounds of Pb, Bi or Po weren't tested."}, "notes": ["Spin–orbit coupling is left out. Where an edge is made of the levels of Sb, other than s levels, it can change that carrier's mass severalfold, and the other values change with the mass.", "Masses are in electron masses, at the polar phonons' energy from each band edge, and α is the Fröhlich coupling. The model leaves out short-range forces, which can trap a carrier whatever its α.", "The remaining notes are on the crystal's structure and ground state.", "The gap in r²SCAN is typically 20 to 30% too narrow, by our tests."], "caution": "Some of these results are doubtful; see the notes after them.", "values": {"electron_frohlich_coupling": 1.91, "electron_polaron_binding_meV": 135, "electron_polaron_mass_m_e": 0.63, "hole_frohlich_coupling": 4.99, "hole_polaron_binding_meV": 369, "hole_polaron_mass_m_e": null, "mean_longitudinal_polar_phonon_meV": 69}, "structure": {"cell": {"a": 5.197, "b": 4.892, "c": 8.522}, "sites": [["Li", "4c", 0.25, 0, 0.1919], ["Sb", "4c", 0.25, 0, 0.5948], ["O", "4d", 0.5915, 0.25, 0.25], ["O", "8e", 0.0752, 0.2071, 0.4192]], "relaxed_in": "r²SCAN", "starting_structure": "a measured one from the Crystallography Open Database"}, "ground_state": {"method": "r²SCAN", "program": "dft", "energy_above_hull_meV_per_atom": 0, "magnetic_order": "none"}, "notes_on_the_results": {"notes": ["ε∞ is 3.55 and ε₀ is 12.1, and 1/ε∞ − 1/ε₀, as a mean over directions, is 0.200. The longitudinal polar modes that screen most lie between 39 and 97 meV.", "Electrons, at Γ: the conductivity mass is 0.43, and α uses ⟨√m⟩² = 0.44. Summed over the polar modes, α is 1.91, and with a mean phonon of 69 meV the length √(ħ/2mω) is 11.2 Å. The polaron is bound by 135 meV, and its mass is 0.63.", "Holes, at Γ: the conductivity mass is 2.5, and α uses ⟨√m⟩² = 3.0. Summed over the polar modes, α is 4.99, and with a mean phonon of 69 meV the length √(ħ/2mω) is 4.3 Å. The polaron is bound by 369 meV, and its mass is 19. With the band's anisotropy, the coupling is taken to add to the polaron's mass as α = 6.21 would in a round band. By direction and band, the masses run from about 1.1 to 8.2 or more, so one mass stands for them only roughly. The polaron's mass counts as no value, since at so strong a coupling it rises steeply with any error in α, and the carrier may trap itself."]}, "run_times": {"this_property": ["r²SCAN DFPT Γ-point phonons, permittivity and Born charges with their ground state (20 atoms, 48 k-points, further k-points of its own for the field's response): 1.9 min on 4 vCPUs (Intel Xeon 6975P-C).", "r²SCAN single point with band energies (20 atoms, 48 k-points, bands at 56 k-points): 8 s on 16 vCPUs (AMD EPYC).", "Together these used 9.5 vCPU-minutes."]}}